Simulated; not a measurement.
{"formula": "CrRh7", "space_group": "Fm-3m", "property": "magnetic ground state among collinear orders", "method": {"name": "r²SCAN", "program": "dft", "known_error": "On metals of V to Ni other than oxides and halides in our tests, it told rightly whether a magnet has a net moment or is an antiferromagnet in 82 of 96, made strong magnets' net moments 14% too large on average, and gave moments to 13 of 22 that have no magnetic order. Its competing phases and elements may have used any of our builds. Put on one zero, their energies agreed within 0.13 meV per atom in nine of ten, but about one magnetic run in fifty ended in another state."}, "notes": ["The moments are spins alone, and a site's is that within a sphere whose radius is about 0.4 of its atom's shortest bond.", "A label such as Rh1 counts that element's sites, in the structure's order.", "The polarisation is averaged over about 0.1 eV.", "Moments that are too large can reverse the polarisation's sign, as they do in iron.", "In our tests r²SCAN made most magnetic metals' net moments too large, a few by over half. A weak moment can be several times too large, and even a large one may not be real."], "caution": "Some of these results are doubtful; see the notes after them.", "structure": {"cell": {"a": 7.591}, "sites": [["Cr", "4a", 0, 0, 0], ["Rh", "4b", 0.5, 0.5, 0.5], ["Rh", "24d", 0, 0.25, 0.25]], "relaxed_in": "r²SCAN", "starting_structure": "a calculated one from the Alexandria database"}, "values": {"magnetic_order": "ferromagnetic", "kind_of_order_is_decided_in_this_method": true, "net_moment_μB_per_formula_unit": 1.7, "magnetisation_T": 0.18, "site_moments_μB": {"Cr": 2.9, "Rh1": -0.06, "Rh2": -0.23}, "spin_polarisation_at_fermi_level_percent": 18, "list_of_orders": [{"order": "parallel spins", "energy_meV_per_magnetic_atom": 0}, {"order": "spins opposed in 1/4 of the Cr–Cr pairs at 5.37 Å", "energy_meV_per_magnetic_atom": 41}, {"order": "spins opposed in half of the Cr–Cr pairs at 5.37 Å", "energy_meV_per_magnetic_atom": 118}, {"order": "spins opposed in 2/3 of the Cr–Cr pairs at 5.37 Å", "energy_meV_per_magnetic_atom": 171}]}, "ground_state": {"method": "r²SCAN", "program": "dft", "energy_above_hull_meV_per_atom": 0}, "notes_on_the_results": {"notes": ["By their coarse meshes of k-points, the list's energies can be several meV off.", "This is the lowest state found from five collinear starts. The list's distances and energies, per Cr, are from rougher runs with fewer k-points, on the structure relaxed from parallel spins. With the two compared states relaxed and with the full k-points, the best other state of short period (spins opposed in half of the pairs at 5.37 Å) lies 158 meV per Cr higher. An order that turns over less often, as with two layers up and two down, or unevenly, as with one spin in four, lies closer to parallel spins, at +71 meV per Cr with the full k-points, but isn't counted as the best other state. The list leaves out the state without moments, which lies at +816."]}}